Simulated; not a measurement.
{"formula": "Pd3ScO6", "space_group": "Cmmm", "property": "altermagnetism and spin splitting", "method": {"name": "r²SCAN", "program": "The DFT code and BoltzTraP2 26.3.1", "known_error": "Its classing of a given order agreed with a second analysis for all 137 antiferromagnets in our tests, and r²SCAN overstated the largest splitting by 40% in the one metal that we set against photoemission (Yang et al., arXiv:2405.12575)."}, "notes": ["These values belong to the calculated collinear order, which may well not be the real one, and another order would have others.", "The remaining notes are on the crystal's structure and ground state.", "Without a U, r²SCAN can turn an insulating oxide or halide with moments into a metal.", "r²SCAN can give a metal moments that are too large, or that the real one lacks, and can choose the wrong order."], "caution": "The crystal's structure or ground state is in some doubt; see the notes after the results.", "values": {"is_altermagnet": true, "largest_spin_moment_within_a_sphere_μB": 0.22, "wave_type": "d", "mean_splitting_in_the_top_1_eV_of_filled_states_eV": 0.056, "mean_splitting_in_the_bottom_1_eV_of_empty_states_eV": 0.076, "largest_splitting_in_those_filled_states_eV": 0.432, "largest_spin_polarisation_of_a_current_percent": 63, "is_clearly_below_other_sorts_of_order": false, "best_other_order_less_best_altermagnet_meV_per_magnetic_atom": 1.7}, "structure": {"cell": {"a": 6.932, "b": 9.877, "c": 3.325}, "sites": [["Pd", "2a", 0, 0, 0], ["Pd", "4f", 0.25, 0.25, 0.5], ["Sc", "2b", 0.5, 0, 0], ["O", "4j", 0, 0.3561, 0.5], ["O", "8p", 0.2166, 0.1269, 0]], "relaxed_in": "r²SCAN", "starting_structure": "a calculated one from the Alexandria database"}, "ground_state": {"method": "r²SCAN", "program": "dft", "energy_above_hull_meV_per_atom": 41, "magnetic_order": "antiferromagnetic", "kind_of_order_is_decided_in_this_method": false}, "notes_on_the_results": {"notes": ["In the calculated order, spins are parallel out to 3.33 Å, and opposed in all of the Pd2–Pd2 pairs at 3.47 Å and in all at 4.80 Å. An element's sites are numbered as they come in the structure. The real crystal's pattern can be another.", "It is an altermagnet, of d-wave type. No translation or inversion takes one spin's atoms to the other's, but a twofold rotation does. So the two spins' bands are split, with a sign that changes across two surfaces through Γ. Of the orders that were searched, the best that isn't an altermagnet lies within 4 meV per magnetic atom of it, which is too close to rank. That compares the best order of each sort on the structure and k-points of the search's rougher runs, and so leaves out what each gains by relaxing. An order that alternates from cell to cell is no altermagnet. For each of the 5 distinct ways to double the cell, the one that is most like this order was also run, with no atom moved from this order's own relaxed structure. The lowest of those, which alternates across the (010) planes, lies within 4 meV per magnetic atom of it, which is too close to rank. Of the others, 1 couldn't be compared, since it turned into an altermagnet as the electrons converged. The energy that is given for the best other order counts the lowest of the doubled cells too.", "The splittings leave out spin–orbit coupling, and are between each band and the same band of the other spin at its k-point. A mean splitting is over a mesh of 1,009 k-points that is skewed to keep off the planes where symmetry allows no splitting. The largest splitting found in the top 1 eV of the filled states is 0.43 eV, between −0.31 and +0.12 eV from the Fermi level, at a point near k = (0.5, 0.5, 0.3). Bands are paired in order of energy, which understates a splitting where they cross. By BoltzTraP2, at 300 K and with one relaxation time for both spins, a current is polarised by up to 63%, one way along [1 1 0] and the other way along [1 −1 0]. Here k is in the reciprocal axes of the conventional cell.", "The remaining notes are on the crystal's structure and ground state.", "The magnetic order is undecided, since the lowest states are too close to rank with confidence."]}, "run_times": {"this_property": ["r²SCAN single point with band energies (10 atoms, 768 k-points, bands at 504 k-points, spin-polarised): 26 s on 16 vCPUs (AMD EPYC).", "BoltzTraP2, band interpolation and Boltzmann transport for one spin (10 atoms, 3 bands, 540 irreducible k-points): 3 s on 16 vCPUs (AMD EPYC).", "r²SCAN single point, 6 runs (spin-polarised): from 11 s (10 atoms, 432 k-points) to 45 s (20 atoms, 216 k-points) on 16 vCPUs (AMD EPYC), summing to 2.9 min.", "Together these used 55 vCPU-minutes."]}}